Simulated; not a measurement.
{"formula": "CrF2", "space_group": "P2_1/c", "property": "relaxed structure and ground state", "method": {"name": "r²SCAN+D3", "program": "dft", "in_general": "The crystal is relaxed with density functional theory in a plane-wave PAW code, using r²SCAN+D3, with spin. That is r²SCAN, a meta-GGA functional, with the D3(BJ) correction for dispersion forces. DFT starts from a learned potential's guess (PET-MAD or PET-OMat) where that lies near the starting structure, and from the starting structure too where the guess goes far. A few collinear magnetic orders are tried wherever a moment survives, and the relaxation keeps the starting symmetry unless such an order lowers it. All this is at 0 K, for perfectly ordered crystals, without zero-point energy, spin–orbit coupling or a Hubbard U. D3 adds an attraction between pairs of atoms, whose strength goes by their elements and their numbers of neighbours. It is used with Becke–Johnson damping and without its three-body term. D4 has one, but its pair terms differ too, since they depend on charges and have other fitted numbers. In the binding between layers, chains or molecules, that difference outweighed the triples in about half of 38 crystals that we compared. For some elements the pairs' strength can change abruptly with the number of neighbours, which put steps of up to 75 meV per atom in the energies of their measured crystals as we scaled the cells. Such steps turned up with Cr, Mn, Fe, Co, Ni, Ge, Mo, Tc, Ru, Pd, In, Sn, W, Re, Tl and Pb, though seldom with some of them."}, "notes": ["The dispersion term of r²SCAN+D3 can change abruptly with an atom's number of neighbours. As we scaled measured crystals' cells, this put steps of up to 53 meV per atom in the energies of some with Cr. We didn't check this crystal or its elements' references for such a step. One could make its cell and energy wrong."], "caution": "Some of these results are doubtful; see the notes after them.", "structure": {"cell": {"a": 3.559, "b": 4.635, "c": 5.494, "beta": 121.93}, "sites": [["Cr", "2a", 0, 0, 0], ["F", "4e", 0.2471, 0.1939, 0.7928]], "relaxed_in": "r²SCAN+D3", "starting_structure": "a measured one from the Crystallography Open Database", "before_relaxation": {"space_group": "P2_1/c", "cell": {"a": 3.505, "b": 4.718, "c": 5.561, "beta": 122.27}, "sites": [["Cr", "2a", 0, 0, 0], ["F", "4e", 0.253, 0.203, 0.797]]}}, "values": {"volume_Å3_per_atom": 12.82, "density_g_per_cm3": 3.89, "formation_energy_eV_per_atom": -2.714, "band_gap_eV": 1.39, "least_direct_gap_eV": 1.49, "magnetic_order": "ferromagnetic", "net_spin_moment_μB_per_formula_unit": 4.0, "largest_atomic_spin_moment_μB": 3.09}, "measured": ["Measured at an unlisted temperature: a = 3.505 Å, b = 4.718 Å, c = 5.561 Å and β = 122.27° (Wyckoff, Crystal Structures, volume 1, 1963; COD 9009095). The relaxed volume is 1.1% smaller. In the measured cell, the relaxed fractional coordinates put every atom within 0.05 Å of its measured place."], "notes_on_the_results": {"notes": ["Relaxed CrF₂: space group P2_1/c, 6 atoms in the primitive cell, 12.82 Å³ per atom, 3.89 g/cm³", "Neighbours: Cr has 6 F (2 at 1.97, 2 at 1.98 and 2 at 2.46 Å) [CrF₆ octahedron, uneven bonds, angles 74 to 106°]. F has 3 Cr (1 at 1.97, 1 at 1.98 and 1 at 2.46 Å, the nearest two 131° apart). The shortest Cr–Cr distance is 3.56 Å.", "The strongest bonds, judged by their lengths, form a three-dimensional network, which would be layers without the Cr–F bonds of 2.46 Å or more.", "Formation energy: −2.714 eV per atom, from antiferromagnetic bcc Cr (space group Im-3m) and F₂ molecules.", "D3's coefficients for Cr aren't steady in this crystal. As its lengths go from 85% to 102%, their change moves D3's energy by 47 meV per atom, by the program s-dftd3. In our tests of HSE06+D3, crystals in which it moved by over 8 meV per atom typically came out 2% larger in volume than in r²SCAN+rVV10, and others 3% smaller. So this cell and its energy may be false.", "Magnetism: ferromagnetic, with a net moment of 4.00 μB per formula unit (μ₀M = 1.212 T). The moments within atomic spheres, whose radii are about 0.4 of each atom's shortest bond and so grow with it, are Cr 3.09, F 0.04 μB.", "This is the lowest state found from ten collinear starts. On the structure relaxed from parallel spins, rougher runs with fewer k-points give the states these energies in meV per Cr, by the share of Cr–Cr pairs that are opposed: parallel, 0; none at 3.56 Å, half at 3.59 Å and all at 4.64 Å, +1.5; none at 3.56 Å, half at 3.59 Å and none at 4.64 Å, +1.6; none at 3.56 Å, all at 3.59 Å and none at 4.64 Å, +2.7; all at 3.56 Å, all at 3.59 Å and none at 4.64 Å, +7.5. With each relaxed and with the full k-points, the best other state lies 1.3 meV per Cr higher. The list leaves out further states, from +10.7 up.", "Band gap (r²SCAN+D3): 1.39 eV, indirect, from the zone-boundary point k = (0, 0.5, 0.5) to a point near k = (0.24, 0, −0.09). Both edges belong to the majority spin. The least direct gap within one spin is 1.49 eV, at a point near k = (0.12, 0, 0). Here k is in the reciprocal axes of the conventional cell."], "on_the_method": {"caveats": ["D3's coefficients for Cr aren't steady in this crystal. As its lengths go from 85% to 102%, their change moves D3's energy by 47 meV per atom, by the program s-dftd3. In our tests of HSE06+D3, crystals in which it moved by over 8 meV per atom typically came out 2% larger in volume than in r²SCAN+rVV10, and others 3% smaller. So this cell and its energy may be false.", "D3's coefficients change steeply with this crystal's size, which may have given it a false cell, energy, modulus or magnetic order."]}}, "run_times": {"this_calculation": ["r²SCAN+D3 single point, 16 runs (spin-polarised): from 4 s (6 atoms, 96 k-points, light settings) to 9 s (12 atoms, 48 k-points, light settings) on 4 vCPUs (Intel Xeon), summing to 97 s.", "r²SCAN+D3 relaxation (6 atoms, 112 k-points, spin-polarised, 10 steps): 23 s on 4 vCPUs (Intel Xeon).", "r²SCAN+D3 relaxation, 5 runs (spin-polarised): from 6 s (6 atoms, 480 k-points, 2 steps) to 22 s (12 atoms, 252 k-points, 5 steps) on 16 vCPUs, summing to 54 s.", "r²SCAN+D3 single point with band energies (6 atoms, 504 k-points, bands at 238 k-points, spin-polarised): 6 s on 16 vCPUs (AMD EPYC).", "r²SCAN+D3 single point with band energies, 2 runs (6 atoms, 504 k-points, spin-polarised): 11 s (bands at 11 k-points) and 12 s (bands at 38 k-points) on 4 vCPUs (AMD EPYC).", "s-dftd3, D3 dispersion energies at several volumes (6 atoms): 1 s on 4 vCPUs (AMD EPYC).", "Together these used 26 vCPU-minutes."]}}